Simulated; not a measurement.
{"formula": "Ag4Cl3F", "space_group": "Pmmn", "property": "band gap", "method": {"name": "HSE06, without phonons or spin–orbit coupling, but for the values that name the coupling", "program": "dft", "known_error": "In our tests on 80 compounds of Cu or Ag, HSE06 missed the measured gap by 0.35 eV on average, and was usually too narrow."}, "notes": ["HSE06's band edges were sought on its k-mesh, at points where the ground state's bands lie at or near their edges, and where its own levels pointed to a narrower gap. So a place that symmetry doesn't fix is usually taken from those bands, and is only rough.", "Coordinates of k are in the reciprocal axes of the conventional cell."], "caution": "The crystal's structure or ground state is in some doubt; see the notes after the results.", "structure": {"origin_choice": 2, "cell": {"a": 5.435, "b": 8.235, "c": 7.533}, "sites": [["Ag", "2a", 0.25, 0.25, 0.3282], ["Ag", "2b", 0.25, 0.75, 0.041], ["Ag", "4e", 0.25, 0.4626, 0.6784], ["Cl", "2a", 0.25, 0.25, 0.937], ["Cl", "4e", 0.25, 0.5455, 0.3309], ["F", "2b", 0.25, 0.75, 0.7401]], "relaxed_in": "r²SCAN", "starting_structure": "a calculated one from the Alexandria database"}, "values": {"band_gap_eV": 2.24, "gap_type": "indirect", "valence_top_at": "near k = (0.47, 0.21, 0.01)", "conduction_bottom_at": "Γ", "least_direct_gap_eV": 3.02, "least_direct_gap_at": "Γ", "band_gap_with_spin_orbit_eV": 2.22}, "ground_state": {"method": "r²SCAN", "program": "dft", "energy_above_hull_meV_per_atom": 44, "band_gap_eV": 1.26, "magnetic_order": "none"}, "notes_on_the_results": {"notes": ["The gap with spin–orbit coupling is HSE06's, less the 0.02 eV that the coupling takes from the gap in r²SCAN on this structure.", "The remaining notes are on the crystal's structure and ground state.", "The crystal's relaxation moved far from the starting structure."]}, "run_times": {"this_property": ["HSE06 single point with band energies (16 atoms, 54 k-points, bands at 4 k-points): 27 s on 16 vCPUs (AMD EPYC).", "r²SCAN+SOC single point with band energies (16 atoms, 24 k-points, with a search for the band edges over many further k-points): 32 s on 16 vCPUs (Intel Xeon).", "Together these used 16 vCPU-minutes.", "Of these, the runs added for a study of the band edges with spin–orbit coupling (methods run: r²SCAN+SOC) used 8.5 vCPU-minutes.", "A calculation may also rest on runs that weren't added for it."]}}